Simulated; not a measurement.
{"formula": "VO", "space_group": "Pmmn", "property": "the formation energy and the cohesive energy", "method": {"name": "the RPA on formation and cohesion, starting from the crystal as relaxed in r²SCAN+U (U = 1 eV on V)", "program": "VASP 6.6.1", "as_run": ["VASP calculated the energy by the RPA, with exact exchange, on r²SCAN's orbitals, for the structure that r²SCAN+U relaxed, and moved no atom."], "by_quantity": ["formation energy: RPA; from bcc V and O₂ molecules"], "in_general": "Exact exchange plus correlation in the random-phase approximation (RPA), on r²SCAN's orbitals, for the relaxed crystal, its elements and most free atoms, without vibrations. It takes metals and magnets. In our tests it missed 41 measured formation enthalpies by 0.05 eV per atom on average, and r²SCAN by 0.07. Twelve light insulators' cohesive energies were 0.1 to 0.4 eV per atom below the measurements in Goldzak et al. (2022). VASP gives the exchange and correlation energies. In a second check, our DFT code repeats them for the crystal and most elements, but no free atom. Our own scripts combine and extrapolate runs with several cutoffs, k-meshes, boxes and frozen cores.", "caveats": ["In our tests on six magnetic compounds with O, S or F and no f element, VASP's RPA missed the measured formation enthalpies by 0.05 eV per atom on average (r²SCAN by 0.08), and bound NiO 0.12 too weakly.", "The error is judged from the changes with the k-mesh and from tests against a second program. It leaves out the RPA's own error.", "The RPA's orbitals, r²SCAN's and not PBEsol's, were chosen here partly because they matched measured energies and volumes slightly better, in tests that may have included this crystal.", "Real VO has many of both its V and its O sites empty. This is the ideal structure, with none empty."]}, "notes": ["VASP calculated the energy by the RPA, with exact exchange, on r²SCAN's orbitals, for the structure that r²SCAN+U relaxed, and moved no atom.", "In our tests on six magnetic compounds with O, S or F and no f element, VASP's RPA missed the measured formation enthalpies by 0.05 eV per atom on average (r²SCAN by 0.08), and bound NiO 0.12 too weakly. Our DFT code's RPA bound NiO and MnO 0.03 and 0.09 more weakly than VASP's did, so a formation energy's error allows 0.03 eV for each μB.", "The error is judged from the changes with the k-mesh and from tests against a second program. It leaves out the RPA's own error. The calculations went as far as 60 k-points for VO."], "structure": {"origin_choice": 2, "cell": {"a": 3.149, "b": 4.299, "c": 2.958}, "sites": [["V", "2a", 0.25, 0.25, 0.2146], ["O", "2b", 0.25, 0.75, 0.2819]], "relaxed_in": "r²SCAN+U (U = 1 eV on V)", "starting_structure": "a calculated one from the Materials Project"}, "values": {"formation_energy_by_the_RPA_in_eV_per_atom": "-1.99 (from bcc V and O₂ molecules)", "cohesive_energy_by_the_RPA_in_eV_per_atom": null}, "notes_on_the_results": {"notes": ["Formation energy by the RPA: −1.99 ± 0.05 eV per atom, from bcc V (space group Im-3m) and O₂ molecules, whose energies were found beforehand. Solid V is as r²SCAN+rVV10 relaxed it.", "r²SCAN+U itself gives a formation energy of −2.125 eV per atom, from V's fitted energy and O₂'s fitted energy.", "There is no cohesive energy by the RPA, since this set-up has no energy for a free atom of V.", "VO was run with spin, in the magnetic order that it was relaxed in, and r²SCAN's orbitals give it up to 2.2 μB on an atom."], "on_the_method": {"uncertainty_of_the_calculation": {"formation energy": "0.05 eV per atom"}}}, "run_times": {"this_calculation": ["Choice of k-meshes: 1 s on 4 vCPUs (AMD EPYC).", "VASP, r²SCAN ground state, 2 runs (8 atoms, spin-polarised): 34 s (12 k-points) and 4.4 min (432 k-points) on 16 vCPUs.", "VASP, RPA@r²SCAN total energy with its ground state (8 atoms, 12 k-points, 540 eV cutoff, all bands, 360 eV response cutoff, spin-polarised): 57 min on 32 vCPUs (Intel Xeon).", "VASP, RPA@r²SCAN total energy at reduced cutoffs with its ground state, 2 runs (8 atoms, 400 eV cutoff, bands to 220 eV, 150 eV response cutoff, spin-polarised): 3.1 min (12 k-points) and 13 min (24 k-points) on 16 vCPUs (AMD EPYC).", "VASP, RPA@r²SCAN total energy at reduced cutoffs with its ground state (8 atoms, 60 k-points, 400 eV cutoff, bands to 220 eV, 150 eV response cutoff, spin-polarised): 29 min on 32 vCPUs (AMD EPYC).", "Together these used 52 vCPU-hours."]}}